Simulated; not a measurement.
{"formula": "TiCuSn2", "space_group": "P4/nmm", "property": "orbital make-up of the electronic states", "method": {"name": "r²SCAN, with Löwdin's projections of the states", "program": "our DFT code", "known_error": "In our tests on 61 crystals, our DFT code and VASP agreed within 0.05 eV on a centre and 1 point on a share nine times in ten, but another choice of orbitals often changes a share by 10 to 60% of itself, and typically moves a centre by 0.1 eV, or by 0.3 for an early metal's d and 0.7 for a metal's p."}, "notes": ["Our DFT code projects the states on free atoms' orbitals, made orthogonal by Löwdin's method, and our own script averages over energy, so counts and shares are approximate.", "A shell's centre is the mean energy of the middle 80% of its filled states, over all its element's atoms, and its marks are the means around their 10% and 90% points. Its count includes its share of the bonds, so a formally empty shell has one too.", "Energies are from the Fermi level, and states are counted down to −12 eV, or −17 for Ti 3d, Sn 5s and Sn 5p. A shell may have gaps between its marks, so its centre is a mean and needn't be a level. Weight in a distant band can pull a mark far out, and the centre too.", "Densities of states are of both spins, and are converged to about 5%, except beside narrow peaks and in dips. Those at the Fermi level are averaged over about 0.1 eV, so beside a steep edge they take in its tail.", "The rest of the states lies in shells that aren't named, such as most elements' outer s, or in no orbital, as between the atoms. Most metals' empty p shells aren't projected on, so their neighbours' counts and shares take in part of that weight.", "These states are calculated without spin–orbit coupling, which would split Sn 5p.", "The remaining notes are on the crystal's structure and ground state.", "r²SCAN puts grey tin, the reference for Sn, about 0.1 eV per atom too far below white tin, the metal (against the real difference in Mehl et al., arXiv:2010.07168). So a metal's formation energy can be about 0.1 eV too high for each Sn atom, as our fit to measured intermetallics also finds, with a wide scatter. That changes its energy above the hull only where elemental Sn is a competing phase."], "structure": {"origin_choice": 2, "cell": {"a": 4.076, "c": 8.972}, "sites": [["Ti", "2c", 0.25, 0.25, 0.2522], ["Cu", "2a", 0.75, 0.25, 0], ["Sn", "2b", 0.75, 0.25, 0.5], ["Sn", "2c", 0.25, 0.25, 0.8194]], "relaxed_in": "r²SCAN", "starting_structure": "a calculated one from the Alexandria database"}, "values": {"filled_shells": {"Ti 3d": {"electrons_per_atom": 3.0, "centre_eV": -1.48, "lower_mark_eV": -4.7, "upper_mark_eV": -0.2}, "Cu 3d": {"electrons_per_atom": 9.7, "centre_eV": -3.33, "lower_mark_eV": -4.2, "upper_mark_eV": -2.3}, "Sn 5s": {"electrons_per_atom": 1.4, "centre_eV": -7.7, "lower_mark_eV": -10.5, "upper_mark_eV": -2.8}, "Sn 5p": {"electrons_per_atom": 2.9, "centre_eV": -3.42, "lower_mark_eV": -7.7, "upper_mark_eV": -0.9}}, "states_at_the_fermi_level_per_eV_per_atom": 0.66, "mean_states_per_eV_per_atom_in_ranges_from_the_fermi_level": {"−1.5 to 0 eV": 0.6, "−0.3 to 0 eV": 0.66, "0 to 0.3 eV": 0.47, "0 to 1.5 eV": 0.72}, "shares_at_the_fermi_level_percent": {"Ti 3d": 65, "Sn 5p": 20, "Cu 3d": 5, "Sn 5s": 3, "the rest": 8}, "states_at_the_fermi_level_per_eV_per_atom_of_its_element": {"Ti 3d": 1.72, "Cu 3d": 0.13, "Sn 5s": 0.037, "Sn 5p": 0.26}}, "ground_state": {"method": "r²SCAN", "program": "our DFT code", "energy_above_hull_meV_per_atom": 73, "magnetic_order": "none"}, "notes_on_the_results": {"notes": ["Within 1.5 eV of the Fermi level the density of states, per eV and atom and averaged over about 0.1 eV, is highest (1.80) at +1.30 eV. Within 1.5 eV of the Fermi level it is lowest (0.26) at +0.75 eV."]}, "run_times": {"this_property": ["Our DFT code, r²SCAN single point with density of states (8 atoms, 324 k-points, 2,048-point k-mesh for the density of states): 16 s on 16 vCPUs (AMD EPYC)."]}}